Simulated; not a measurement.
{"formula": "Ba5BiSbO2", "space_group": "P4/mmm", "property": "electric field gradients and quadrupole couplings", "method": {"name": "r²SCAN+rVV10", "program": "dft", "known_error": "In our tests on 74 crystals, 83 quadrupole couplings of various elements lay typically 10% from the measured ones, and within 25% four times in five, though small ones can be far off."}, "notes": ["The gradients are for atoms at rest. Vzz is the tensor's principal value of largest size. A coupling is the size of eQVzz/h, for the isotope's tabulated quadrupole moment Q (Stone, IAEA, INDC(NDS)-0833, 2021, and for Bi arXiv:2503.19488). A site's number counts its element's sites in the structure's order. The gradients are calculated with harder PAW data than usual, which can change the gradients at elements other than Bi by about a tenth.", "Spin–orbit coupling is left out, which can move the gradients at and beside Bi and Sb. In our tests it moved some heavy elements' by next to nothing, and Bi's in Bi₂Se₃ by over half.", "The remaining notes are on the crystal's structure and ground state.", "The ground state's two gaps alone don't show whether spin–orbit coupling has inverted the bands.", "Without spin–orbit coupling, the gap in r²SCAN+rVV10 of a compound of Pb, Bi or Po can be far wider than the real one, as it is in PbTe and Bi₂Te₃.", "With spin–orbit coupling a gap in r²SCAN+rVV10 is usually too narrow, unless the bands are inverted, so it needn't be nearer the real one than the gap without."], "values": {"sites": {"Ba1": {"Vzz_1e21_V_per_m2": -28.2, "asymmetry": 0.0, "isotope": "137Ba", "quadrupole_coupling_size_MHz": 161, "highest_NQR_line_MHz": 80.6}, "Ba2": {"Vzz_1e21_V_per_m2": -16.7, "asymmetry": 0.42, "isotope": "137Ba", "quadrupole_coupling_size_MHz": 95.5, "highest_NQR_line_MHz": 49.2}, "Bi": {"Vzz_1e21_V_per_m2": 8.04, "asymmetry": 0.0, "Vzz_axis": "along c", "isotope": "209Bi", "quadrupole_coupling_size_MHz": 82.1, "highest_NQR_line_MHz": 13.7}, "Sb": {"Vzz_1e21_V_per_m2": 5.99, "asymmetry": 0.0, "isotope": "121Sb", "quadrupole_coupling_size_MHz": 78.6, "highest_NQR_line_MHz": 23.6}, "O": {"Vzz_1e21_V_per_m2": -1.04, "asymmetry": 0.0, "isotope": "17O", "quadrupole_coupling_size_MHz": 0.643, "highest_NQR_line_MHz": 0.193}}}, "structure": {"cell": {"a": 5.344, "c": 10.566}, "sites": [["Ba", "1a", 0, 0, 0], ["Ba", "4i", 0, 0.5, 0.2788], ["Bi", "1d", 0.5, 0.5, 0.5], ["Sb", "1c", 0.5, 0.5, 0], ["O", "2g", 0, 0, 0.2408]], "relaxed_in": "r²SCAN+rVV10", "starting_structure": "a calculated one from the Alexandria database"}, "ground_state": {"method": "r²SCAN+rVV10", "program": "dft", "energy_above_hull_meV_per_atom": 54, "magnetic_order": "none"}, "notes_on_the_results": {"notes": ["By Löwdin's projections, Bi's p orbital along the axis of Vzz holds 1.26 electrons, and the two across it 1.34 each on average. These counts move charge from anions to cations, so they compare only between sites with like neighbours, and to about 0.03 electron. In our tests an imbalance of under 0.2 electron followed the gradient poorly."]}, "run_times": {"this_property": ["r²SCAN+rVV10 single point with electric field gradients (9 atoms, 128 k-points, 800 eV cutoff): 43 s on 4 vCPUs (AMD EPYC).", "r²SCAN+rVV10 single point (9 atoms, 128 k-points): 19 s on 4 vCPUs (AMD EPYC).", "Together these used 4.1 vCPU-minutes."]}}